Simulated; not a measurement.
{"formula": "Li2O2", "space_group": "Immm", "property": "electric field gradients and quadrupole couplings", "method": {"name": "r²SCAN", "program": "dft", "known_error": "In our tests on 74 crystals, 83 quadrupole couplings of various elements lay typically 10% from the measured ones, and within 25% four times in five, though small ones can be far off."}, "notes": ["The gradients are for atoms at rest. Vzz is the tensor's principal value of largest size. A coupling is the size of eQVzz/h, for the isotope's tabulated quadrupole moment Q (Stone, IAEA, INDC(NDS)-0833, 2021).", "The remaining notes are on the crystal's structure and ground state.", "The gap in r²SCAN is typically 20 to 30% too narrow, by our tests."], "caution": "The crystal's structure or ground state is in some doubt; see the notes after the results.", "values": {"sites": {"Li": {"Vzz_1e21_V_per_m2": -0.131, "asymmetry": 0.11, "Vzz_axis": "along b", "isotope": "7Li", "quadrupole_coupling_size_MHz": 0.127, "highest_NQR_line_MHz": 0.064}, "O": {"Vzz_1e21_V_per_m2": 30.8, "asymmetry": 0.0, "isotope": "17O", "quadrupole_coupling_size_MHz": 19.1, "highest_NQR_line_MHz": 5.73}}}, "structure": {"cell": {"a": 3.053, "b": 4.148, "c": 5.325}, "sites": [["Li", "4i", 0, 0, 0.2821], ["O", "4g", 0, 0.3184, 0]], "relaxed_in": "r²SCAN", "starting_structure": "a guess, made by putting other elements into another crystal's structure, and relaxing or resizing it with learned potentials"}, "ground_state": {"method": "r²SCAN", "program": "dft", "energy_above_hull_meV_per_atom": 51, "magnetic_order": "none"}, "notes_on_the_results": {"notes": ["The remaining notes are on the crystal's structure and ground state.", "The crystal lies 51 meV per atom above another structure of this formula, one from the Materials Project in space group P6_3/mmc."]}, "run_times": {"this_property": ["r²SCAN single point with electric field gradients (4 atoms, 1,152 k-points): 3 s on 4 vCPUs (AMD EPYC)."]}}